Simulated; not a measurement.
{"formula": "Zr5TiIn4", "space_group": "P4/mmm", "property": "orbital make-up of the electronic states", "method": {"name": "r²SCAN, with Löwdin's projections of the states", "program": "our DFT code", "known_error": "In our tests on 61 crystals, our DFT code and VASP agreed within 0.05 eV on a centre and 1 point on a share nine times in ten, but another choice of orbitals often changes a share by 10 to 60% of itself, and typically moves a centre by 0.1 eV, or by 0.3 for an early metal's d and 0.7 for a metal's p."}, "notes": ["Our DFT code projects the states on free atoms' orbitals, made orthogonal by Löwdin's method, and our own script averages over energy, so counts and shares are approximate.", "A shell's centre is the mean energy of the middle 80% of its filled states, over all its element's atoms, and its marks are the means around their 10% and 90% points. Its count includes its share of the bonds, so a formally empty shell has one too.", "Energies are from the Fermi level, and states are counted down to −17 eV. A shell may have gaps between its marks, so its centre is a mean and needn't be a level. Weight in a distant band can pull a mark far out, and the centre too.", "Densities of states are of both spins, and are converged to about 5%, except beside narrow peaks and in dips. Those at the Fermi level are averaged over about 0.1 eV, so beside a steep edge they take in its tail.", "The rest of the states lies in shells that aren't named, such as most elements' outer s, or in no orbital, as between the atoms. Most metals' empty p shells aren't projected on, so their neighbours' counts and shares take in part of that weight.", "These states are calculated without spin–orbit coupling, which would split In 5p."], "values": {"filled_shells": {"Zr 4d": {"electrons_per_atom": 3.1, "centre_eV": -1.5, "lower_mark_eV": -4.1, "upper_mark_eV": -0.3}, "Ti 3d": {"electrons_per_atom": 2.7, "centre_eV": -1.15, "lower_mark_eV": -2.3, "upper_mark_eV": -0.3}, "In 5s": {"electrons_per_atom": 1.1, "centre_eV": -6.15, "lower_mark_eV": -8.3, "upper_mark_eV": -3.0}, "In 5p": {"electrons_per_atom": 2.3, "centre_eV": -2.78, "lower_mark_eV": -6.6, "upper_mark_eV": -0.8}}, "states_at_the_fermi_level_per_eV_per_atom": 0.87, "mean_states_per_eV_per_atom_in_ranges_from_the_fermi_level": {"−1.5 to 0 eV": 0.9, "−0.3 to 0 eV": 0.82, "0 to 0.3 eV": 0.71, "0 to 1.5 eV": 0.8}, "shares_at_the_fermi_level_percent": {"Zr 4d": 66, "In 5p": 13, "Ti 3d": 12, "In 5s": 1, "the rest": 8}, "states_at_the_fermi_level_per_eV_per_atom_of_its_element": {"Zr 4d": 1.15, "Ti 3d": 1.07, "In 5s": 0.023, "In 5p": 0.27}}, "structure": {"cell": {"a": 3.13, "c": 22.194}, "sites": [["Zr", "1a", 0, 0, 0], ["Zr", "2g", 0, 0, 0.2005], ["Zr", "2g", 0, 0, 0.4063], ["Ti", "1d", 0.5, 0.5, 0.5], ["In", "2h", 0.5, 0.5, 0.1004], ["In", "2h", 0.5, 0.5, 0.3011]], "relaxed_in": "r²SCAN", "starting_structure": "a calculated one from the Alexandria database"}, "ground_state": {"method": "r²SCAN", "program": "our DFT code", "energy_above_hull_meV_per_atom": 39, "magnetic_order": "none"}, "notes_on_the_results": {"notes": ["Within 1.5 eV of the Fermi level the density of states, per eV and atom and averaged over about 0.1 eV, is highest (1.53) at +1.10 eV. It stays above half of that from +0.83 to +1.28 eV. Within 1.5 eV of the Fermi level it is lowest (0.43) at +0.45 eV."]}, "run_times": {"this_property": ["Our DFT code, r²SCAN single point with density of states (10 atoms, 363 k-points, 1,323-point k-mesh for the density of states): 15 s on 16 vCPUs (AMD EPYC)."]}}